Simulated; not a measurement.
{"formula": "RbPt2S3", "space_group": "R-3m", "property": "point defect", "of": {"defect": "Br on S's site"}, "method": {"name": "DD-RSH-CAM supercell at one k-point, with the atoms held where r²SCAN left them after a search in PBEsol, and corrected for its size", "program": "VASP 6.6.1, with our DFT code for the band gap and the permittivities, and pydefect 0.10.1 for the correction", "known_error": "Seventeen donors' levels were 0.19 eV from measured ones on average, but the six deeper than 0.1 eV were 0.4 off and the worst 1.7."}, "notes": ["Charges from +1 to −1 were calculated, in a supercell of 48 atoms whose images lie 10.6 Å apart. There, at one mean-value k-point, away from Γ, VASP relaxed ten defect structures with PBEsol, and then, with r²SCAN, the best at each charge that the defect held. A relaxation stops, often at its first step in the second functional, once it is predicted to gain under 4 meV more in the first or 8 meV in the second, and that gain is counted. One that runs out of steps may have up to 50 meV left. The size correction (after Kumagai and Oba) uses a static permittivity of 5.3 to 12.5 by axis.", "Only the nearest neighbours are listed, so longer bonds may be left out.", "The remaining notes are on the crystal's structure and ground state.", "The gap in r²SCAN is typically 20 to 30% too narrow, by our tests.", "With spin–orbit coupling a gap in r²SCAN is usually too narrow, so it needn't be nearer the real one than the gap without."], "values": {"host_band_gap_eV": 2.59, "stable_charges": [1, 0, -1], "transition_levels": [{"charges": "+1/0", "above_valence_band_eV": 1.41, "below_conduction_band_eV": 1.18}, {"charges": "0/-1", "above_valence_band_eV": 2.13, "below_conduction_band_eV": 0.46}]}, "structure": {"cell": {"a": 7.096, "c": 20.192}, "sites": [["Rb", "6c", 0, 0, 0.194], ["Pt", "3a", 0, 0, 0], ["Pt", "9e", 0.5, 0, 0], ["S", "18h", 0.1628, 0.8372, 0.6086]], "relaxed_in": "r²SCAN", "starting_structure": "a calculated one from the Materials Cloud three-dimensional crystals database, as copied in the data set Massive Atomic Diversity"}, "ground_state": {"method": "r²SCAN", "program": "our DFT code", "energy_above_hull_meV_per_atom": 0, "magnetic_order": "none"}, "notes_on_the_results": {"notes": ["VASP then ran DD-RSH-CAM on three of the defect's structures and on the perfect cell, with the atoms held. Those are the states that were stable in r²SCAN or might become so, and the hybrid hasn't tested any other charge. The valence-band top is the perfect cell's highest level, moved by r²SCAN's step from its k-point to the true top, and the gap of 2.6 eV is DD-RSH-CAM's by our DFT code. These values leave out spin–orbit coupling, which narrows the ground state's gap by 0.10 eV. DD-RSH-CAM's share of exact exchange falls from 100% at short range to 14% at long range, which is the inverse of the crystal's electronic permittivity, and is half way between at 0.4 Å. Where a band edge is made of d levels whose shell isn't full, DD-RSH-CAM's gap can be far too wide: by 1 to 3 eV in the monoxides from MnO to NiO (Liu et al., 2020, J. Phys.: Condens. Matter 32, 015502). In our tests it is 0.7 eV too wide in TiO₂, whose shell is empty, and in LiCoO₂, whose cobalt has no moment, it is 6.5 eV where HSE06 gives 4.2.", "As the Fermi level rises through the gap, the defect's charge goes from +1 to 0, then −1. (+1/0) lies 1.41 eV above the valence-band top and 1.18 eV below the conduction-band bottom. (0/−1) lies 2.13 eV above the valence-band top and 0.46 eV below the conduction-band bottom.", "Counting from the valence-band top, the study from r²SCAN's energies, in HSE06's gap of 2.2 eV, has (+1/0) at 1.23 eV; (0/−1) at 1.86 eV. That puts (+1/0) 0.94 eV and (0/−1) 0.31 eV below HSE06's conduction-band bottom.", "At a charge of +1, it has 3 Pt at 2.54 to 2.67 Å, where S had 3 Pt at 2.34 to 2.40 Å, and lies 0.4 Å off the site. At a charge of 0, with one unpaired electron and 85% of the atoms' spin on one Pt and one S, it has 2 Pt at 2.53 Å, where S had 3 Pt at 2.34 to 2.40 Å (of which 1 Pt is now 3.09 Å away), and lies 0.7 Å off the site. At a charge of −1, it has 2 Pt at 2.55 Å, where S had 3 Pt at 2.34 to 2.40 Å (of which 1 Pt is now 3.25 Å away), and lies 0.9 Å off the site."]}, "run_times": {"this_property": ["Our DFT code, r²SCAN DFPT permittivity and Born charges with their ground state (12 atoms, 108 k-points, further k-points of its own for the field's response): 25 s on 16 vCPUs (AMD EPYC).", "Our DFT code, RPA@r²SCAN dielectric matrix at one q-point with its ground state (12 atoms, 4 k-points, 1,225 empty bands, 150 eV screening cutoff): 20 s on 16 vCPUs (AMD EPYC).", "Our DFT code, DD-RSH-CAM single point (12 atoms, 4×4×4 k-mesh): 82 s on 16 vCPUs (Intel Xeon).", "Our DFT code, DD-RSH-CAM's screened stand-in single point with band energies (12 atoms, 4×4×4 k-mesh, bands at 1 k-point): 1.7 min on 16 vCPUs (Intel Xeon).", "Our DFT code, r²SCAN single point (12 atoms, 50 k-points): 7 s on 4 vCPUs (AMD EPYC).", "Our DFT code, HSE06 single point with band energies (12 atoms, 4×4×4 k-mesh, bands at 1 k-point): 53 s on 16 vCPUs (AMD EPYC).", "Our DFT code, r²SCAN single point with band energies (12 atoms, 4×4×4 k-mesh, bands at 4 k-points): 9 s on 4 vCPUs (AMD EPYC).", "Our DFT code, r²SCAN DFPT Γ-point phonons, permittivity and Born charges with their ground state (12 atoms, 108 k-points, further k-points of its own for the field's response): 54 s on 16 vCPUs (AMD EPYC).", "pydefect, finite-size charge corrections, 11 runs: 2 to 3 s each on 4 vCPUs (AMD EPYC), summing to 27 s.", "Its runs, timed or not, include those on the perfect crystal, and the semilocal search for the defect's structures."]}}